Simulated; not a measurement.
{"formula": "Sr3Pt4Ga7", "space_group": "C2/m", "property": "Bader charges", "method": {"name": "r²SCAN, with Bader's analysis of the density", "program": "our DFT code", "known_error": "In our tests on over 100 crystals, our DFT code's and VASP's mean charges of an element differed by 0.01 e in the median, and by about 0.3 e at most, in perchlorates, where our DFT code's match a calculation with all the electrons."}, "notes": ["Sites are numbered by element in the order of the structure's list, and are given only where an element's atoms differ by 0.05 e or more.", "A Bader charge is not an oxidation state: in a salt it's usually smaller, and in an alloy it also counts how the atoms share the space.", "Our own script averages the atoms' charges, and gives any maximum of the density on a bond between two like atoms of a non-metal or metalloid to those atoms.", "Electrons between the atoms, as in an electride, count as an atom's unless the density has a maximum there.", "The values leave out spin–orbit coupling."], "values": {"mean_charges_e": {"Sr": 1.37, "Pt": -1.38, "Ga": 0.2}, "charges_of_unlike_sites_e": {"Sr1": 1.41, "Sr2": 1.34, "Pt1": -1.32, "Pt2": -1.44, "Ga1": -0.12, "Ga2": 0.25, "Ga3": 0.31, "Ga4": 0.2}, "mean_basin_volumes_Å3": {"Sr": 17.1, "Pt": 26.3, "Ga": 17.2}}, "structure": {"cell": {"a": 16.149, "b": 4.377, "c": 9.442, "beta": 123.84}, "sites": [["Sr", "2a", 0, 0, 0], ["Sr", "4i", 0.3062, 0, 0.3], ["Pt", "4i", 0.1216, 0, 0.848], ["Pt", "4i", 0.3436, 0, 0.7097], ["Ga", "2c", 0, 0, 0.5], ["Ga", "4i", 0.1564, 0, 0.4289], ["Ga", "4i", 0.3228, 0, 0.9712], ["Ga", "4i", 0.4987, 0, 0.2896]], "relaxed_in": "r²SCAN", "starting_structure": "a calculated one from the Alexandria database"}, "ground_state": {"method": "r²SCAN", "program": "our DFT code", "energy_above_hull_meV_per_atom": 84, "magnetic_order": "none"}, "run_times": {"this_property": ["Our DFT code, r²SCAN single point with Bader charges (14 atoms, 324 k-points): 15 s on 16 vCPUs (AMD EPYC)."]}}